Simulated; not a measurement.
{"formula": "N2O", "space_group": "Pnma", "property": "relaxed structure and formation energy", "method": {"name": "r²SCAN+rVV10", "program": "dft", "known_error": "On crystals of molecules or chains in our tests, it missed measured formation enthalpies by 0.07 eV per atom and volumes by 3% on average. Its competing phases and elements may have used any of our builds. Put on one zero, their energies agreed within 0.13 meV per atom in nine of ten, but about one magnetic run in fifty ended in another state."}, "notes": ["The hull is built from a list of measured and predicted phases of these elements, in the same method. Most of those were relaxed by a learned potential and then loosely by DFT, which in a few left the potential's cell as it was.", "The cohesive energy is relative to free atoms, and not to free molecules.", "A label such as N1 counts that element's sites, in the structure's order.", "The formation energy is relative to N₂ molecules and O₂ molecules.", "In a crystal of molecules, the gap in r²SCAN+rVV10 was typically 35 to 45% narrower than by G₀W₀ in our tests."], "caution": "Some of these results are doubtful; see the notes after them.", "structure": {"cell": {"a": 5.878, "b": 5.476, "c": 5.407}, "sites": [["N", "4c", 0.1313, 0.25, 0.099], ["N", "4c", 0.1291, 0.25, 0.8909], ["O", "4c", 0.1321, 0.25, 0.3175]], "relaxed_in": "r²SCAN+rVV10", "before_relaxation": {"source": "a calculated one from the Materials Project", "space_group": "Pnma", "cell": {"a": 6.627, "b": 4.373, "c": 5.4}, "sites": [["N", "4c", 0.1274, 0.25, 0.21], ["N", "4c", 0.1372, 0.25, 0.9989], ["O", "4c", 0.1143, 0.25, 0.4307]]}}, "values": {"formation_energy_eV_per_atom": 0.054, "energy_above_hull_meV_per_atom": 194, "cohesive_energy_eV_per_atom": 4.09, "band_gap_eV": 6.34, "gap_is_direct": false, "least_direct_gap_eV": 6.44, "density_g_per_cm3": 1.68, "volume_Å3_per_atom": 14.5, "magnetic_order": "none", "dimensions_of_bonding": 0, "is_polar": false, "nearest_neighbours_Å": {"N–N": 1.13, "N–O": 1.18}, "neighbours": {"N1": "1 N at 1.13 Å and 1 O at 1.18 Å (N–N–O 180°)", "N2": "1 N at 1.13 Å", "O": "1 N at 1.18 Å"}, "lowest_mixture_of_other_formulas": [{"formula": "N2", "space_group": "P4_2/mnm", "share_of_atoms": 0.5, "formation_energy_eV_per_atom": -0.047, "structure_is_from": "the Materials Project"}, {"formula": "N2O4", "space_group": "Im-3", "share_of_atoms": 0.5, "formation_energy_eV_per_atom": -0.233, "structure_is_from": "the Materials Project"}], "energy_above_that_mixture_meV_per_atom": 194}, "measured": ["Measured on N2O (solid, Pa-3): density 1.605 g/cm³ (78 K)."], "notes_on_the_results": {"notes": ["DFT reaches this structure both by itself and after a learned potential has taken the relaxation's first steps. No distortion of lower symmetry was looked for, except any that an order of spins or orbitals brings, so the crystal may be unstable against one.", "The crystal's relaxation moved far from the starting structure.", "The strongest bonds, judged by their lengths, form separate N₂O groups, and the shortest contact between those is N–O at 2.97 Å.", "Another structure of this formula, one from the Materials Project in space group P2_13, lies 17 meV per atom below the crystal. That structure has a formation energy of 0.037 eV per atom and 14.1 Å³ per atom, and is listed with 12 atoms in its primitive cell. It is made of separate N₂O molecules with the same bonds as the crystal's. On its own mesh of k-points, that structure's gap is 6.7 eV in r²SCAN+rVV10.", "No moments survive from a start with parallel spins.", "The band gap is indirect, from Γ to a point near k = (0, 0.43, 0). The least direct gap lies at a point near k = (0, 0.37, 0). Here k is in the reciprocal axes of the conventional cell."]}, "run_times": {"relaxation_and_ground_state": ["r²SCAN+rVV10 single point, 2 runs (12 atoms, spin-polarised): 5 s (54 k-points) and 6 s (72 k-points) on 4 vCPUs (AMD EPYC 9R45).", "r²SCAN+rVV10 relaxation, 4 runs (12 atoms): from 6 s (36 k-points, 7 steps) to 19 s (54 k-points, 9 steps) on 4 vCPUs, summing to 45 s.", "r²SCAN+rVV10 single point with band energies (12 atoms, 54 k-points, bands at 93 k-points): 4 s on 16 vCPUs (AMD EPYC).", "r²SCAN+rVV10 single point with band energies, 2 runs (12 atoms, 54 k-points): 3 s (bands at 16 k-points) and 3 s (bands at 7 k-points) on 4 vCPUs (Intel Xeon 6975P-C).", "Together these used 5.2 vCPU-minutes."]}}